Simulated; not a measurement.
{"formula": "Re2O5(SO4)2", "space_group": "Pba2", "property": "one free layer's structure and bands, and the energy to peel it off the crystal", "method": {"name": "r²SCAN+rVV10", "program": "dft", "known_error": "In our tests its exfoliation energies lay within the wide scatter of measurements for three crystals and 35% under the one measurement for a fourth, the gaps of 11 monolayers were on average a fifth narrower than tunnelling spectra give on a substrate (which itself narrows them), and the ionisation energies of three dichalcogenides were within 0.15 eV of the usual values on a substrate, so that with the narrow gaps their affinities came out 0.4 to 0.6 eV too large, while wide-gap BN's ionisation energy was 1.5 eV too small."}, "notes": ["A layer's two faces differ, and the crystal's layers all point one way, so the free layer's energy includes that of the field across it, which the crystal lacks.", "X lies along the layer's a, and Y along its b.", "The layer is polar, so its ionisation energies and affinities are for its lower face and then its upper one, by the heights in its structure.", "The layer's values leave out spin–orbit coupling, which can narrow a gap by several tenths of an eV, and move its edges, where they have Re states.", "The shortest contact between the crystal's layers is O–O.", "The layer was relaxed with about 14 Å of vacuum between its images, keeping its symmetry, and wasn't tested for distortions or unstable vibrations. Its cell is converged to about 0.3% by its stress, with any steps made between relaxations in fixed cells.", "The space group and the ground state are the bulk crystal's, as are the sizes of the errors in the later notes, though their warnings about the method hold for the layer too.", "The remaining notes are on the crystal's structure and ground state.", "The gap in r²SCAN+rVV10 is typically 20 to 30% too narrow, by our tests.", "With spin–orbit coupling a gap in r²SCAN+rVV10 is usually too narrow, so it needn't be nearer the real one than the gap without."], "caution": "Some of these results are doubtful; see the notes after them.", "values": {"exfoliation_energy_meV_per_Å2": 15.9, "exfoliation_energy_meV_per_atom": 38, "layer_band_gap_eV": 2.85, "layer_gap_is_direct": null, "layer_least_direct_gap_eV": 2.86, "layer_least_direct_gap_at": "a point 0.7 of the way from Γ to X", "layer_ionisation_energy_eV": [8.48, 10.01], "layer_electron_affinity_eV": [5.63, 7.16], "layer_step_in_vacuum_level_eV": 1.52, "layer_magnetic_order": "none", "layer_thickness_between_outermost_nuclei_Å": 4.46, "layer_strain_when_freed_percent": {"least": -1.1, "greatest": 0.0}, "layer_spacing_in_the_crystal_Å": 5.87, "shortest_contact_between_layers_Å": 2.65}, "structure": {"free_layer": {"layer_group_in_its_standard_setting": "pba2", "cell": {"a": 8.24, "b": 9.634, "gamma": 90.0}, "columns": ["element", "x", "y", "height_Å"], "atoms": [["Re", 0.1848, 0.8961, -1.068], ["Re", 0.3152, 0.3961, -1.068], ["Re", 0.6848, 0.6039, -1.068], ["Re", 0.8152, 0.1039, -1.068], ["S", 0.1337, 0.1784, 0.9], ["S", 0.3663, 0.6784, 0.9], ["S", 0.6337, 0.3216, 0.9], ["S", 0.8663, 0.8216, 0.9], ["O", 0.1878, 0.4594, -2.231], ["O", 0.3122, 0.9594, -2.231], ["O", 0.6878, 0.0406, -2.231], ["O", 0.8122, 0.5406, -2.231], ["O", 0.1192, 0.7463, -1.746], ["O", 0.3808, 0.2463, -1.746], ["O", 0.6192, 0.7537, -1.746], ["O", 0.8809, 0.2537, -1.746], ["O", 0.0, 0.0, -1.52], ["O", 0.5, 0.5, -1.52], ["O", 0.1528, 0.3158, 0.053], ["O", 0.3472, 0.8158, 0.053], ["O", 0.6528, 0.1842, 0.053], ["O", 0.8472, 0.6842, 0.053], ["O", 0.2333, 0.0742, 0.169], ["O", 0.2667, 0.5742, 0.169], ["O", 0.7333, 0.4258, 0.169], ["O", 0.7667, 0.9258, 0.169], ["O", 0.0408, 0.8528, 0.717], ["O", 0.4592, 0.3528, 0.717], ["O", 0.5408, 0.6472, 0.717], ["O", 0.9592, 0.1472, 0.717], ["O", 0.1815, 0.2023, 2.231], ["O", 0.3185, 0.7023, 2.231], ["O", 0.6815, 0.2977, 2.231], ["O", 0.8185, 0.7977, 2.231]], "relaxed_in": "r²SCAN+rVV10"}, "bulk_crystal": {"cell": {"a": 8.336, "b": 9.63, "c": 5.871}, "sites": [["Re", "4c", 0.1794, 0.1073, 0], ["S", "4c", 0.1358, 0.8244, 0.3337], ["O", "2a", 0, 0, 0.9217], ["O", "4c", 0.0375, 0.1463, 0.3068], ["O", "4c", 0.1101, 0.258, 0.8959], ["O", "4c", 0.159, 0.6868, 0.1973], ["O", "4c", 0.1808, 0.8062, 0.5639], ["O", "4c", 0.1929, 0.5506, 0.7995], ["O", "4c", 0.2328, 0.9294, 0.2096]], "relaxed_in": "r²SCAN+rVV10", "starting_structure": "a measured one from the Crystallography Open Database"}}, "ground_state": {"method": "r²SCAN+rVV10", "program": "dft", "energy_above_hull_meV_per_atom": 0, "magnetic_order": "none"}, "notes_on_the_results": {"notes": ["The layer's gap comes out indirect, with its valence top at a point 0.4 of the way from Γ to X and its conduction bottom at X, but by under 0.1 eV, too little for the method to settle.", "The layer's gap in HSE06 isn't given, since that is set up only for a layer with a gap of its own whose two faces' vacuum levels differ by under 0.5 eV.", "In the DFT code's r²SCAN+rVV10, with no dipole correction, the layer's gap is 2.74 eV with spin–orbit coupling and 2.90 eV without. Without the dipole correction, the field of the layer's images can move both these results, so neither can be set against the 2.85 eV that it has with that correction.", "The gap with spin–orbit coupling isn't given as a value, since its run lacks a dipole correction."]}, "run_times": {"this_property": ["r²SCAN+rVV10 single point, 12 runs (34 atoms): from 8 s to 23 s (both of those: 45 k-points) on 16 vCPUs (AMD EPYC), summing to 3.2 min.", "r²SCAN+rVV10 single point (34 atoms, 4 k-points, cell with vacuum): 33 s on 4 vCPUs (AMD EPYC).", "r²SCAN+rVV10 relaxation in a fixed cell, 4 runs (34 atoms, 9 k-points, cell with vacuum, 9 steps): 23 to 33 s each on 16 vCPUs (AMD EPYC), summing to 1.8 min.", "r²SCAN+rVV10 single point with band energies, 6 runs (34 atoms, cell with vacuum): from 18 s (9 k-points, bands at 7 k-points) to 43 s (8 k-points, bands at 29 k-points) on 16 vCPUs (AMD EPYC), summing to 3.0 min.", "r²SCAN+rVV10+SOC single point with band energies, 2 runs (34 atoms, 4 k-points, cell with vacuum): 66 s (with a search for the band edges over many further k-points) and 76 s (bands at 15 k-points) on 16 vCPUs (AMD EPYC).", "Together these used 2.8 vCPU-hours."]}}